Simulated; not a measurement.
{"formula": "Ba2Pt4Ga3Ge", "space_group": "P-4m2", "property": "orbital make-up of the electronic states", "method": {"name": "r²SCAN, with Löwdin's projections of the states", "program": "our DFT code", "known_error": "In our tests on 61 crystals, our DFT code and VASP agreed within 0.05 eV on a centre and 1 point on a share nine times in ten, but another choice of orbitals often changes a share by 10 to 60% of itself, and typically moves a centre by 0.1 eV, or by 0.3 for an early metal's d and 0.7 for a metal's p."}, "notes": ["Our DFT code projects the states on free atoms' orbitals, made orthogonal by Löwdin's method, and our own script averages over energy, so counts and shares are approximate.", "A shell's centre is the mean energy of the middle 80% of its filled states, over all its element's atoms, and its marks are the means around their 10% and 90% points. Its count includes its share of the bonds, so a formally empty shell has one too.", "Energies are from the Fermi level, and states are counted down to −12 eV, or −17 for Ba 5p, Ga 4s, Ga 4p, Ge 4s and Ge 4p. A shell may have gaps between its marks, so its centre is a mean and needn't be a level. Weight in a distant band can pull a mark far out, and the centre too.", "Densities of states are of both spins, and are converged to about 5%, except beside narrow peaks and in dips. Those at the Fermi level are averaged over about 0.1 eV, so beside a steep edge they take in its tail.", "The rest of the states lies in shells that aren't named, such as most elements' outer s, or in no orbital, as between the atoms. Most metals' empty p shells aren't projected on, so their neighbours' counts and shares take in part of that weight.", "The empty d shell of Ba is projected on for the shares, and not for the counts.", "The d shell of Ba is wide enough to take in part of the neighbours' states, so its weight at the Fermi level can be too high.", "These states are calculated without spin–orbit coupling, which would split Ba 5p and Pt 5d."], "values": {"filled_shells": {"Ba 5p": {"electrons_per_atom": 5.9, "centre_eV": -13.19, "lower_mark_eV": -13.4, "upper_mark_eV": -11.5}, "Pt 5d": {"electrons_per_atom": 9.1, "centre_eV": -3.31, "lower_mark_eV": -4.9, "upper_mark_eV": -1.9}, "Ga 4s": {"electrons_per_atom": 1.4, "centre_eV": -6.44, "lower_mark_eV": -8.4, "upper_mark_eV": -1.3}, "Ga 4p": {"electrons_per_atom": 2.2, "centre_eV": -3.26, "lower_mark_eV": -7.9, "upper_mark_eV": -0.4}, "Ge 4s": {"electrons_per_atom": 1.5, "centre_eV": -8.46, "lower_mark_eV": -10.3, "upper_mark_eV": -2.2}, "Ge 4p": {"electrons_per_atom": 2.9, "centre_eV": -3.23, "lower_mark_eV": -6.9, "upper_mark_eV": -0.3}}, "states_at_the_fermi_level_per_eV_per_atom": 0.53, "mean_states_per_eV_per_atom_in_ranges_from_the_fermi_level": {"−1.5 to 0 eV": 0.43, "−0.3 to 0 eV": 0.56, "0 to 0.3 eV": 0.43, "0 to 1.5 eV": 0.45}, "shares_at_the_fermi_level_percent": {"Ga 4p": 26, "Pt 5d": 26, "Ba 5d": 19, "Ge 4p": 15, "Ga 4s": 5, "Ge 4s": 1, "the rest": 9}, "states_at_the_fermi_level_per_eV_per_atom_of_its_element": {"Ba 5d": 0.5, "Pt 5d": 0.34, "Ga 4s": 0.088, "Ga 4p": 0.46, "Ge 4s": 0.027, "Ge 4p": 0.77}}, "structure": {"cell": {"a": 4.53, "c": 10.216}, "sites": [["Ba", "2g", 0, 0.5, 0.248], ["Pt", "1a", 0, 0, 0], ["Pt", "1b", 0.5, 0.5, 0], ["Pt", "2g", 0, 0.5, 0.6206], ["Ga", "1c", 0.5, 0.5, 0.5], ["Ga", "2g", 0, 0.5, 0.8799], ["Ge", "1d", 0, 0, 0.5]], "relaxed_in": "r²SCAN", "starting_structure": "a calculated one from the Alexandria database"}, "ground_state": {"method": "r²SCAN", "program": "our DFT code", "energy_above_hull_meV_per_atom": 53, "magnetic_order": "none"}, "notes_on_the_results": {"notes": ["Within 1.5 eV of the Fermi level the density of states, per eV and atom and averaged over about 0.1 eV, is highest (0.56) at −0.25 eV. Within 1.5 eV of the Fermi level it is lowest (0.27) at the lower end of that range."]}, "run_times": {"this_property": ["Our DFT code, r²SCAN single point with density of states, 2 runs (10 atoms, 256 k-points, 1,575-point k-mesh for the density of states): 34 to 35 s each on 16 vCPUs (AMD EPYC).", "Of these, the runs added for the analysis of the shells (methods run: r²SCAN) used 9.3 vCPU-minutes.", "Of these, the runs added for the analysis of the Fermi level (methods run: r²SCAN) used 9.1 vCPU-minutes.", "A calculation may also rest on runs that weren't added for it."]}}